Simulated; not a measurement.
{"series": "Core levels after adsorption of ammonia and the methylamines on bare Si(100), with buckled dimers (p(2×2))", "what_changes": "the number of methyl groups", "about": "These values are gathered from the members' own records, and the series may have further members that aren't given here. A pair of members is compared in the methods that have both. The methods disagree on it if two put it in opposite orders, each by more than any stated margin, and it's otherwise too close to tell if one is within that margin. Signs are counted likewise. A percentage is null where the mean size is within the margin. Agreement between methods doesn't show that they're right.", "quantities": [{"quantity": "N 1s binding energy from the clean face's vacuum level, in eV", "methods_and_checks": ["Plane-wave PAW DFT in VASP 6.6.1, as the difference of total energies with and without a core hole, corrected on a surface for the hole's periodic images. Each functional takes the same structure, which r²SCAN+rVV10 in our DFT code relaxed, mostly from a learned potential's proposal. Each element's binding energies are tied to one measured line, so the functionals' agreement on their size shows little, and it's their changes between members that test them. The runs have a frozen core, and on our test molecules r²SCAN's 2p shifts of Al, Si, P and S were on average 6 to 7% larger than all-electron PySCF's, by up to 0.6 eV, and some metals' were off by as large a share or more. A small shift whose initial- and final-state parts nearly cancel can be off by a larger one. A member with unlike atoms of an element gives the sort that its note names. Unless the quantity names an element, that atom can be of another element from one member to the next, as the one that binds comes first. Outside metals each face has its own zero, its vacuum level, so a change of binding energy between faces includes that of their potentials, and spectra wouldn't show it as it stands. Members can differ in their site and coverage, and their own records have the known errors."], "members": [{"member": "NH3", "note": "1s of N in NH3, bonded to 3 H, and to Si of the surface", "r²SCAN": 406.9, "HSE06": 406.89, "PBEsol": 406.69}, {"member": "MeNH2", "note": "1s of N in MeNH2, bonded to 2 H and C, and to Si of the surface", "r²SCAN": 406.6, "HSE06": 406.63, "PBEsol": 406.48}, {"member": "HNMe2", "note": "1s of N in HNMe2, bonded to H and 2 C, and to Si of the surface", "r²SCAN": 406.36, "HSE06": 406.38, "PBEsol": 406.31}, {"member": "NMe3", "note": "1s of N in NMe3, bonded to 3 C, and to Si of the surface", "r²SCAN": 406.35, "HSE06": 406.41, "PBEsol": 406.39}], "agreement": {"margin": 0.1, "all methods": {"on_each_member's_sign": {"agree": 4, "disagree": 0}, "on_each_pair's_order": {"agree": 4, "disagree": 0, "too_close_to_tell": 2}}, "HSE06 against r²SCAN": {"on_each_member's_sign": {"agree": 4, "disagree": 0}, "on_each_pair's_order": {"agree": 5, "disagree": 0, "too_close_to_tell": 1}, "mean_difference": 0.025, "mean_absolute_difference_as_percent_of_the_mean_size": 0.0, "mean_absolute_difference_in_changes_between_members_as_percent_of_their_mean_size": 11.6}, "PBEsol against r²SCAN": {"on_each_member's_sign": {"agree": 4, "disagree": 0}, "on_each_pair's_order": {"agree": 4, "disagree": 0, "too_close_to_tell": 2}, "mean_difference": -0.085, "mean_absolute_difference_as_percent_of_the_mean_size": 0.0, "mean_absolute_difference_in_changes_between_members_as_percent_of_their_mean_size": 43.4}}}, {"quantity": "shift of the named atom's line from the free molecule's, in eV", "methods_and_checks": ["Plane-wave PAW DFT in VASP 6.6.1, as the difference of total energies with and without a core hole, corrected on a surface for the hole's periodic images. Each functional takes the same structure, which r²SCAN+rVV10 in our DFT code relaxed, mostly from a learned potential's proposal. Each element's binding energies are tied to one measured line, so the functionals' agreement on their size shows little, and it's their changes between members that test them. The runs have a frozen core, and on our test molecules r²SCAN's 2p shifts of Al, Si, P and S were on average 6 to 7% larger than all-electron PySCF's, by up to 0.6 eV, and some metals' were off by as large a share or more. A small shift whose initial- and final-state parts nearly cancel can be off by a larger one. A member with unlike atoms of an element gives the sort that its note names. Unless the quantity names an element, that atom can be of another element from one member to the next, as the one that binds comes first. Outside metals each face has its own zero, its vacuum level, so a change of binding energy between faces includes that of their potentials, and spectra wouldn't show it as it stands. Members can differ in their site and coverage, and their own records have the known errors."], "members": [{"member": "NH3", "note": "1s of N in NH3, bonded to 3 H, and to Si of the surface; counted from free NH3's N bonded to 3 H", "r²SCAN": 1.38, "HSE06": 1.37, "PBEsol": 1.17}, {"member": "MeNH2", "note": "1s of N in MeNH2, bonded to 2 H and C, and to Si of the surface; counted from free MeNH2's N bonded to 2 H and C", "r²SCAN": 1.51, "HSE06": 1.51, "PBEsol": 1.34}, {"member": "HNMe2", "note": "1s of N in HNMe2, bonded to H and 2 C, and to Si of the surface; counted from free HNMe2's N bonded to H and 2 C", "r²SCAN": 1.5, "HSE06": 1.5, "PBEsol": 1.35}, {"member": "NMe3", "note": "1s of N in NMe3, bonded to 3 C, and to Si of the surface; counted from free NMe3's N bonded to 3 C", "r²SCAN": 1.6, "HSE06": 1.62, "PBEsol": 1.47}], "agreement": {"margin": 0.1, "all methods": {"on_each_member's_sign": {"agree": 4, "disagree": 0}, "on_each_pair's_order": {"agree": 3, "disagree": 0, "too_close_to_tell": 3}}, "HSE06 against r²SCAN": {"on_each_member's_sign": {"agree": 4, "disagree": 0}, "on_each_pair's_order": {"agree": 3, "disagree": 0, "too_close_to_tell": 3}, "mean_difference": 0.0025, "mean_absolute_difference_as_percent_of_the_mean_size": 0.5, "mean_absolute_difference_in_changes_between_members_as_percent_of_their_mean_size": 13.4}, "PBEsol against r²SCAN": {"on_each_member's_sign": {"agree": 4, "disagree": 0}, "on_each_pair's_order": {"agree": 3, "disagree": 0, "too_close_to_tell": 3}, "mean_difference": -0.165, "mean_absolute_difference_as_percent_of_the_mean_size": 11.0, "mean_absolute_difference_in_changes_between_members_as_percent_of_their_mean_size": 38.8}}}, {"quantity": "shift from the substrate's own line, of a surface atom that the species has changed, in eV", "methods_and_checks": ["Plane-wave PAW DFT in VASP 6.6.1, as the difference of total energies with and without a core hole, corrected on a surface for the hole's periodic images. Each functional takes the same structure, which r²SCAN+rVV10 in our DFT code relaxed, mostly from a learned potential's proposal. Each element's binding energies are tied to one measured line, so the functionals' agreement on their size shows little, and it's their changes between members that test them. The runs have a frozen core, and on our test molecules r²SCAN's 2p shifts of Al, Si, P and S were on average 6 to 7% larger than all-electron PySCF's, by up to 0.6 eV, and some metals' were off by as large a share or more. A small shift whose initial- and final-state parts nearly cancel can be off by a larger one. A member with unlike atoms of an element gives the sort that its note names. Unless the quantity names an element, that atom can be of another element from one member to the next, as the one that binds comes first. Outside metals each face has its own zero, its vacuum level, so a change of binding energy between faces includes that of their potentials, and spectra wouldn't show it as it stands. Members can differ in their site and coverage, and their own records have the known errors."], "members": [{"member": "NH3", "note": "2p3/2 of surface Si bonded to 3 Si, and to N of the species", "r²SCAN": 0.83, "HSE06": 0.84, "PBEsol": 0.77}, {"member": "MeNH2", "note": "2p3/2 of surface Si bonded to 3 Si, and to N of the species", "r²SCAN": 0.74, "HSE06": 0.75, "PBEsol": 0.68}, {"member": "HNMe2", "note": "2p3/2 of surface Si bonded to 3 Si, and to N of the species", "r²SCAN": 0.72, "HSE06": 0.74, "PBEsol": 0.67}, {"member": "NMe3", "note": "2p3/2 of surface Si bonded to 3 Si, and to N of the species", "r²SCAN": 0.79, "HSE06": 0.82, "PBEsol": 0.74}], "agreement": {"margin": 0.1, "all methods": {"on_each_member's_sign": {"agree": 4, "disagree": 0}, "on_each_pair's_order": {"agree": 0, "disagree": 0, "too_close_to_tell": 6}}, "HSE06 against r²SCAN": {"on_each_member's_sign": {"agree": 4, "disagree": 0}, "on_each_pair's_order": {"agree": 0, "disagree": 0, "too_close_to_tell": 6}, "mean_difference": 0.0175, "mean_absolute_difference_as_percent_of_the_mean_size": 2.3, "mean_absolute_difference_in_changes_between_members_as_percent_of_their_mean_size": null}, "PBEsol against r²SCAN": {"on_each_member's_sign": {"agree": 4, "disagree": 0}, "on_each_pair's_order": {"agree": 0, "disagree": 0, "too_close_to_tell": 6}, "mean_difference": -0.055, "mean_absolute_difference_as_percent_of_the_mean_size": 7.1, "mean_absolute_difference_in_changes_between_members_as_percent_of_their_mean_size": null}}}, {"quantity": "C 1s binding energy from the clean face's vacuum level, in eV", "methods_and_checks": ["Plane-wave PAW DFT in VASP 6.6.1, as the difference of total energies with and without a core hole, corrected on a surface for the hole's periodic images. Each functional takes the same structure, which r²SCAN+rVV10 in our DFT code relaxed, mostly from a learned potential's proposal. Each element's binding energies are tied to one measured line, so the functionals' agreement on their size shows little, and it's their changes between members that test them. The runs have a frozen core, and on our test molecules r²SCAN's 2p shifts of Al, Si, P and S were on average 6 to 7% larger than all-electron PySCF's, by up to 0.6 eV, and some metals' were off by as large a share or more. A small shift whose initial- and final-state parts nearly cancel can be off by a larger one. A member with unlike atoms of an element gives the sort that its note names. Unless the quantity names an element, that atom can be of another element from one member to the next, as the one that binds comes first. Outside metals each face has its own zero, its vacuum level, so a change of binding energy between faces includes that of their potentials, and spectra wouldn't show it as it stands. Members can differ in their site and coverage, and their own records have the known errors."], "members": [{"member": "MeNH2", "note": "1s of C in MeNH2, bonded to 3 H and N", "r²SCAN": 291.72, "HSE06": 291.73, "PBEsol": 291.55}, {"member": "HNMe2", "note": "1s of C in HNMe2, bonded to 3 H and N", "r²SCAN": 291.51, "HSE06": 291.51, "PBEsol": 291.39}, {"member": "NMe3", "note": "1s of C in NMe3, bonded to 3 H and N", "r²SCAN": 291.24, "HSE06": 291.25, "PBEsol": 291.14}], "agreement": {"margin": 0.1, "all methods": {"on_each_member's_sign": {"agree": 3, "disagree": 0}, "on_each_pair's_order": {"agree": 3, "disagree": 0}}, "HSE06 against r²SCAN": {"on_each_member's_sign": {"agree": 3, "disagree": 0}, "on_each_pair's_order": {"agree": 3, "disagree": 0}, "mean_difference": 0.00667, "mean_absolute_difference_as_percent_of_the_mean_size": 0.0, "mean_absolute_difference_in_changes_between_members_as_percent_of_their_mean_size": 2.1}, "PBEsol against r²SCAN": {"on_each_member's_sign": {"agree": 3, "disagree": 0}, "on_each_pair's_order": {"agree": 3, "disagree": 0}, "mean_difference": -0.13, "mean_absolute_difference_as_percent_of_the_mean_size": 0.0, "mean_absolute_difference_in_changes_between_members_as_percent_of_their_mean_size": 14.6}}}]}